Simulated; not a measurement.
{"formula": "AuAsO4", "space_group": "C2/c", "property": "point defect", "of": {"defect": "interstitial Au"}, "method": {"name": "r²SCAN supercell at one k-point, searched from several starting structures in PBEsol, corrected for its size, and set against HSE06's band edges", "program": "VASP 6.6.1, with our DFT code for the band edges and the permittivity, and pydefect 0.10.1 for the correction", "known_error": "This sort of defect wasn't checked systematically, but donors' levels deeper than 0.1 eV were 0.4 eV from measured ones on average, and anion vacancies' 0.6 eV; formation energies were 0.5 eV off for Schottky and Frenkel pairs, nearly all in halides, and a like calculation of neutral oxygen vacancies was 0.8 eV off."}, "notes": ["Charges from +3 to −3 were calculated, in a supercell of 48 atoms whose images lie 9.8 Å apart. There, at one mean-value k-point, away from Γ, VASP relaxed 19 defect structures with PBEsol, and then, with r²SCAN, the best at each charge that the defect held. A relaxation stops, often at its first step in the second functional, once it is predicted to gain under 4 meV more in the first or 8 meV in the second, and that gain is counted. One that runs out of steps may have up to 50 meV left. The size correction (after Kumagai and Oba) uses a static permittivity of 5.1 to 6.9 by axis.", "Each charge's spin was chosen in PBEsol, at a k-point that splits degenerate levels, so a higher one may be the true one. Only its likeliest places were calculated, so a lower one may have been missed. Only the nearest neighbours are listed, so longer bonds may be left out.", "The remaining notes are on the crystal's structure and ground state.", "In our tests on compounds of Rh, Ir, Pd, Pt or Au with oxygen or a halogen, the gap in r²SCAN was typically 30 to 50% narrower than HSE06's, which may itself be too wide."], "caution": "Some of these results are doubtful; see the notes after them.", "values": {"stable_charges": null, "transition_levels": null, "formation_energy_with_fermi_level_at_valence_band_top_eV": null, "formation_energy_with_fermi_level_in_mid_gap_eV": null}, "structure": {"cell": {"a": 8.031, "b": 5.879, "c": 7.849, "beta": 96.33}, "sites": [["Au", "4c", 0.25, 0.25, 0], ["As", "4e", 0, 0.0658, 0.25], ["O", "8f", 0.0212, 0.2291, 0.0743], ["O", "8f", 0.1808, 0.0861, 0.7826]], "relaxed_in": "r²SCAN", "starting_structure": "a calculated one from the Materials Project"}, "ground_state": {"method": "r²SCAN", "program": "our DFT code", "energy_above_hull_meV_per_atom": 0, "magnetic_order": "none"}, "notes_on_the_results": {"notes": ["The band edges are HSE06's, by our DFT code, 3.7 eV apart. Aligned by the mean electrostatic potential, HSE06's valence-band top lies 0.89 eV below r²SCAN's, and its conduction-band bottom 0.52 eV above r²SCAN's, whose gap is 2.31 eV with the supercell's settings. These values leave out spin–orbit coupling, which widens the ground state's gap by 0.02 eV. Unless it is said below, a deep level stays put while those edges move, so its depth changes by that edge's shift.", "The defect's levels aren't settled, since at a charge of −3 the whole cell rearranged. Started from the same rearrangement, the perfect supercell gains nothing that matters in PBEsol, so the rearrangement is the defect's own, and reaches too far for this cell.", "The study goes on without counting those runs of the defect, so none of the numbers below is settled. As the Fermi level rises through the gap, the defect's charge goes from +2 to +1, then 0, then −2. (+2/+1) lies 0.69 eV above the valence-band top and 3.02 eV below the conduction-band bottom. (+1/0) lies 2.50 eV above the valence-band top and 1.22 eV below the conduction-band bottom. (0/−2) lies 3.25 eV above the valence-band top and 0.47 eV below the conduction-band bottom. It takes more than one electron at once, and there the charge −1 lies 0.96 eV higher. But the electron at −1 is taken to move with the conduction-band bottom, and those at −2 aren't, in much the same structure, so a negative U isn't shown.", "At a charge of +2, with one unpaired electron and 51% of the atoms' spin on one Au, it has 3 O at 2.03 to 2.25 Å. At a charge of +1, it has 2 O at 2.03 to 2.12 Å. At a charge of 0, with one unpaired electron and 54% of the atoms' spin on one Au, it has 2 O at 2.05 to 2.11 Å. At a charge of −2, with three unpaired electrons and 55% of the atoms' spin on four Au, it has 2 O at 2.08 Å.", "Formation energy, not settled: 1.63 eV with the Fermi level in mid-gap (−0.91 eV at the valence-band top and 1.34 eV at the conduction-band bottom), with a chemical potential, counted from the element at 0 K, of 0.00 eV for Au, in equilibrium with elemental Au and solid As₂O₅ from the Materials Project. By these energies the crystal can't form from O₂ at 1000 K and 1 bar (−1.10 eV for O), so the growth that needs the least of that gas is taken, whether or not it is the best. Where the energy is below zero, the defect would form until it had moved the Fermi level.", "At a charge of 0 the defect can capture a hole from the valence-band top, which frees 2.50 eV. Its luminescence isn't settled, since its levels aren't, so these numbers are only for information. The atoms then move, by 2.5 amu^½ Å in mass-weighted distance, and give 0.80 eV to phonons, so the emission peaks at 1.70 eV. Of that relaxation, 0.15 eV is the correction for the cell's size, mostly for the ions' polarisation beyond it. The motion and its forces are only those within the cell. By the forces that set off that motion, the phonons' mean energy is 63 meV, and so the Huang–Rhys factor is 13. That makes the band 0.53 eV wide at half its height in the cold, and 0.58 eV at 300 K. The two states' parabolas cross 0.91 eV up, which is the classical barrier to capture without light. Any error in HSE06's gap passes into these energies.", "At a charge of −3 at least one starting structure didn't settle, or rearranged the whole cell, and is left out. Where Au has a partly filled d or f shell, its levels are less sure, since r²SCAN misplaces such a shell.", "These further numbers aren't settled. Another state at a charge of −3 isn't counted, since the whole cell rearranged. If it is counted, then by r²SCAN's own states, at +3, +2, +1, 0, −1, −2 and −3, the uncounted state at a charge of −3 misses being stable by 0.27 eV."]}, "run_times": {"this_property": ["Our DFT code, r²SCAN single point (12 atoms, 48 k-points): 9 s on 4 vCPUs (AMD EPYC).", "Our DFT code, HSE06 single point with band energies (12 atoms, 48 k-points, bands at 3 k-points): 54 s on 16 vCPUs (AMD EPYC).", "Our DFT code, r²SCAN single point with band energies (12 atoms, 108 k-points, bands at 4 k-points): 12 s on 4 vCPUs (AMD EPYC).", "Our DFT code, r²SCAN DFPT Γ-point phonons, permittivity and Born charges with their ground state (12 atoms, 96 k-points, further k-points of its own for the field's response): 31 s on 16 vCPUs (AMD EPYC).", "pydefect, finite-size charge corrections, 26 runs: 2 to 3 s each on 4 vCPUs, summing to 64 s.", "Its runs, timed or not, include those on the perfect crystal, and any on an element, but not those behind its hull of competing phases."]}}